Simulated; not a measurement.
{"formula": "MgV2O4", "space_group": "Pbcm", "property": "electric field gradients and quadrupole couplings", "method": {"name": "r²SCAN+U (U = 1 eV on V)", "program": "dft", "known_error": "In our tests on 74 crystals, none a known magnet or with a U, 83 quadrupole couplings lay typically 10% from the measured ones, but small ones can be far off, and in four salts with nearly degenerate d orbitals Fe's Mössbauer splittings were mostly 1.6 to 3 times too large."}, "notes": ["The gradients are for atoms at rest. Vzz is the tensor's principal value of largest size. A coupling is the size of eQVzz/h, for the isotope's tabulated quadrupole moment Q (Stone, IAEA, INDC(NDS)-0833, 2021). A site's number counts its element's sites in the structure's order.", "The gradients are those of the magnetic state, whose order, uneven filling of the orbitals or slight distortion can give a site a gradient or an asymmetry that the structure's symmetry forbids. Where it makes a site's atoms differ, the largest is given. An NQR line leaves out the hyperfine field of that order, which would split it.", "The remaining notes are on the crystal's structure and ground state.", "In our tests on oxides, the gap in r²SCAN with a U missed measured ones by 0.5 eV on average, and was about as often too wide as too narrow.", "r²SCAN+U can choose the wrong magnetic order, or give one to a crystal that really has none."], "caution": "The crystal's structure or ground state is in some doubt; see the notes after the results.", "structure": {"cell": {"a": 2.876, "b": 9.657, "c": 9.734}, "sites": [["Mg", "4d", 0.2236, 0.1338, 0.25], ["V", "8e", 0.2625, 0.6194, 0.5726], ["O", "4c", 0.2135, 0.25, 0], ["O", "4d", 0.2827, 0.7865, 0.25], ["O", "8e", 0.2614, 0.5238, 0.1147]], "relaxed_in": "r²SCAN+U (U = 1 eV on V)", "starting_structure": "a calculated one from the Materials Project"}, "values": {"sites": {"Mg": {"Vzz_1e21_V_per_m2": 1.9, "asymmetry": 0.62, "isotope": "25Mg", "quadrupole_coupling_size_MHz": 9.15, "highest_NQR_line_MHz": 2.58}, "V": {"Vzz_1e21_V_per_m2": -6.31, "asymmetry": 0.33, "Vzz_axis": "towards a neighbouring O", "isotope": "51V", "quadrupole_coupling_size_MHz": 7.94, "highest_NQR_line_MHz": 1.68}, "O1": {"Vzz_1e21_V_per_m2": -2.93, "asymmetry": 0.09, "isotope": "17O", "quadrupole_coupling_size_MHz": 1.81, "highest_NQR_line_MHz": 0.543}, "O2": {"Vzz_1e21_V_per_m2": -3.14, "asymmetry": 0.25, "isotope": "17O", "quadrupole_coupling_size_MHz": 1.94, "highest_NQR_line_MHz": 0.576}, "O3": {"Vzz_1e21_V_per_m2": 1.3, "asymmetry": 0.64, "isotope": "17O", "quadrupole_coupling_size_MHz": 0.803, "highest_NQR_line_MHz": 0.225}}}, "ground_state": {"method": "r²SCAN+U", "program": "dft", "energy_above_hull_meV_per_atom": 62, "magnetic_order": "antiferromagnetic"}, "notes_on_the_results": {"notes": ["By Löwdin's projections, V's d orbitals hold 3.33 electrons, and dxy + dx²−y² − (dxz + dyz)/2 − dz² is −0.66, with z along the axis of Vzz. These counts move charge from anions to cations, so they compare only between sites with like neighbours, and to about 0.03 electron. A positive imbalance makes Vzz more positive, but uneven p orbitals, which aren't counted, often outweigh it.", "The remaining notes are on the crystal's structure and ground state.", "The crystal lies 62 meV per atom above another structure of this formula, one from the Materials Project in space group I4_1/a.", "The electrons with a U may settle in several states, and this is the lowest that a search found in this cell."]}, "run_times": {"this_property": ["r²SCAN+U single point with electric field gradients (56 atoms, 72 k-points, spin-polarised): 1.7 min on 16 vCPUs (Intel Xeon).", "r²SCAN+U single point (56 atoms, 72 k-points, spin-polarised): 1.7 min on 16 vCPUs (Intel Xeon).", "Together these used 55 vCPU-minutes."]}}